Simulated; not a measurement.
{"formula": "TaV3Ru6", "space_group": "P2_1/m", "property": "Mössbauer parameters", "of": {"nucleus": "99Ru"}, "method": {"name": "r²SCAN", "program": "dft", "known_error": "In our tests its isomer shifts missed 11 measured ones by 0.06 mm/s on average, of a range of 1.9."}, "notes": ["The parameters are for atoms at rest. Velocities are for the γ ray of 89.4 keV. The coupling is eQVzz, for the excited level's tabulated quadrupole moment Q of +231 mb (Stone, IAEA, INDC(NDS)-0833, 2021). A site's number counts its element's sites in the structure's order.", "The isomer shift is against Ru metal, from the density at the nucleus by a straight line that is fitted to the measured shifts of 11 sites. Four of those are complex ions, which we calculated in salts of our own choice. We haven't compared this nucleus's calculated couplings with measured ones.", "Spin–orbit coupling is left out, which can move the gradients at and beside Ta. In our tests it moved some heavy elements' by next to nothing, and Bi's in Bi₂Se₃ by over half.", "Where the asymmetry is near 1, the signs and Vzz's axis say little."], "caution": "Some of these results are doubtful; see the notes after them.", "structure": {"cell": {"a": 7.781, "b": 4.077, "c": 8.863, "beta": 97.71}, "sites": [["Ta", "2e", 0.0532, 0.25, 0.3861], ["V", "2e", 0.2442, 0.25, 0.0461], ["V", "2e", 0.4417, 0.25, 0.6049], ["V", "2e", 0.6518, 0.25, 0.1772], ["Ru", "2e", 0.1882, 0.25, 0.7381], ["Ru", "2e", 0.3844, 0.25, 0.3185], ["Ru", "2e", 0.5429, 0.25, 0.8964], ["Ru", "2e", 0.7327, 0.25, 0.4819], ["Ru", "2e", 0.854, 0.25, 0.7784], ["Ru", "2e", 0.9257, 0.25, 0.0784]], "relaxed_in": "r²SCAN", "starting_structure": "a calculated one from the Alexandria database"}, "values": {"sites": {"Ru1": {"isomer_shift_mm_per_s": 0.02, "quadrupole_coupling_mm_per_s": -0.14, "Vzz_1e21_V_per_m2": -1.82, "asymmetry": 0.14, "Vzz_axis": "at 52° to its shortest bond (to V)"}, "Ru2": {"isomer_shift_mm_per_s": 0.07, "quadrupole_coupling_mm_per_s": 0.3, "Vzz_1e21_V_per_m2": 3.93, "asymmetry": 0.39, "Vzz_axis": "at 87° to its shortest bond (to V)"}, "Ru3": {"isomer_shift_mm_per_s": 0.04, "quadrupole_coupling_mm_per_s": 0.36, "Vzz_1e21_V_per_m2": 4.65, "asymmetry": 0.71, "Vzz_axis": "at 32° to its shortest bond (to V)"}, "Ru4": {"isomer_shift_mm_per_s": 0.05, "quadrupole_coupling_mm_per_s": 0.32, "Vzz_1e21_V_per_m2": 4.08, "asymmetry": 0.98}, "Ru5": {"isomer_shift_mm_per_s": 0.0, "quadrupole_coupling_mm_per_s": -0.35, "Vzz_1e21_V_per_m2": -4.48, "asymmetry": 0.5, "Vzz_axis": "at 50° to its shortest bond (to Ru)"}, "Ru6": {"isomer_shift_mm_per_s": 0.05, "quadrupole_coupling_mm_per_s": 0.55, "Vzz_1e21_V_per_m2": 7.12, "asymmetry": 0.22, "Vzz_axis": "along a (towards a neighbouring V)"}}, "mean_isomer_shift_mm_per_s": 0.04}, "ground_state": {"method": "r²SCAN", "program": "dft", "energy_above_hull_meV_per_atom": 43, "magnetic_order": "none"}, "notes_on_the_results": {"notes": ["At Ru4 the asymmetry is so near 1 that the quadrupole coupling and Vzz have no sign.", "By Löwdin's projections, Ru3's d orbitals hold 7.33 electrons, and dxy + dx²−y² − (dxz + dyz)/2 − dz² is +0.04, with z along the axis of Vzz; Ru5's d orbitals hold 7.26 electrons, and dxy + dx²−y² − (dxz + dyz)/2 − dz² is −0.10, with z along the axis of Vzz; Ru6's d orbitals hold 7.32 electrons, and dxy + dx²−y² − (dxz + dyz)/2 − dz² is +0.05, with z along the axis of Vzz. These counts move charge from anions to cations, so they compare only between sites with like neighbours, and to about 0.03 electron. A positive imbalance makes Vzz more positive, but uneven p orbitals, which aren't counted, often outweigh it."]}, "run_times": {"this_property": ["r²SCAN single point with electric field gradients, 2 runs (20 atoms): 56 s (320 k-points) and 91 s (660 k-points) on 16 vCPUs (Intel Xeon).", "r²SCAN single point (20 atoms, 320 k-points): 50 s on 16 vCPUs (Intel Xeon).", "Together these used 53 vCPU-minutes."]}}